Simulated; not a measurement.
{"formula": "LiTlZrF6", "space_group": "P-31c", "property": "effective masses", "method": {"name": "r²SCAN without spin–orbit coupling or phonons, as the bare bands' conductivity masses, averaged over each edge's carriers at 300 K", "program": "The DFT code and BoltzTraP2 26.3.1", "known_error": "Without spin–orbit coupling, masses in compounds of Tl, Pb, Bi, Po or At can be far off, and in our tests on two lead chalcogenides were about four times the measured ones or more."}, "notes": ["A carrier's mass is the harmonic mean over directions.", "The distance to the next band is the least at one k-point, among the states within 0.1 eV of the edge.", "Spin–orbit coupling on its heavy atoms can change the masses markedly.", "The remaining notes are on the crystal's structure and ground state.", "The gap of a halide in r²SCAN is typically 25 to 35% too narrow, by our tests.", "With spin–orbit coupling a gap in r²SCAN is usually too narrow, so it needn't be nearer the real one than the gap without."], "structure": {"cell": {"a": 5.414, "c": 12.08}, "sites": [["Li", "2c", "1/3", "2/3", 0.25], ["Tl", "2b", 0, 0, 0], ["Zr", "2d", "2/3", "1/3", 0.25], ["F", "12i", 0.0032, 0.3847, 0.6567]], "relaxed_in": "r²SCAN", "starting_structure": "a calculated one from the Alexandria database"}, "values": {"electron_mass_mₑ": 1.9, "electron_masses_by_direction_mₑ": {"in the ab plane": 1.7, "along c": 2.4}, "electron_density_of_states_mass_mₑ": 3.3, "effective_density_of_conduction_states_at_300_K_per_cm3": 1.5e+20, "conduction_bottom_at": "M", "distance_to_the_next_conduction_band_eV": 0.04, "hole_mass_mₑ": 1.8, "hole_masses_by_direction_mₑ": {"in the ab plane": 3.0, "along c": 1.0}, "hole_density_of_states_mass_mₑ": 2.1, "effective_density_of_valence_states_at_300_K_per_cm3": 7.7e+19, "valence_top_at": "Γ", "distance_to_the_next_valence_band_eV": 0.32}, "ground_state": {"method": "r²SCAN", "program": "dft", "energy_above_hull_meV_per_atom": 44, "magnetic_order": "none"}, "run_times": {"this_property": ["r²SCAN single point with band energies, 5 runs (18 atoms, 48 k-points): from 13 s (bands at 35 k-points) to 33 s (bands at 320 k-points) on 16 vCPUs, summing to 1.9 min.", "r²SCAN single point with band energies (18 atoms, 48 k-points, bands at 26 k-points): 17 s on 4 vCPUs (Intel Xeon).", "BoltzTraP2, band interpolation and Boltzmann transport (18 atoms, 10 bands, 367 irreducible k-points): 25 s on 4 vCPUs (AMD EPYC).", "Together these used 33 vCPU-minutes."]}}